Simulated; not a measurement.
{"formula": "BiMnO3", "space_group": "C2/c", "property": "relaxed structure and ground state", "method": {"name": "revPBE", "program": "dft", "in_general": "The crystal is relaxed with density functional theory in a plane-wave PAW code, using revPBE, a GGA functional, with spin. DFT starts from a learned potential's guess (PET-MAD or PET-OMat) where that lies near the starting structure, and from the starting structure too where the guess goes far. A few collinear magnetic orders are tried wherever a moment survives, and the relaxation keeps the starting symmetry unless such an order lowers it. All this is at 0 K, for perfectly ordered crystals, without zero-point energy, spin–orbit coupling, a Hubbard U or long-range dispersion forces.", "caveats": ["The ground state's runs didn't search the filling of the open d or f shell, so a state of lower energy, perhaps with a gap, may have been missed."]}, "values": {"volume_Å3_per_atom": 12.87, "density_g_per_cm3": 8.05, "formation_energy_eV_per_atom": -1.272, "band_gap_eV": 0.0, "magnetic_order": "ferromagnetic", "net_spin_moment_μB_per_formula_unit": 4.0, "largest_atomic_spin_moment_μB": 3.38}, "structure": {"cell": {"a": 9.715, "b": 5.688, "c": 9.882, "beta": 109.48}, "sites": [["Bi", "8f", 0.1363, 0.2005, 0.6316], ["Mn", "4c", 0.25, 0.25, 0], ["Mn", "4e", 0, 0.2375, 0.25], ["O", "8f", 0.0911, 0.1916, 0.0857], ["O", "8f", 0.1507, 0.4632, 0.3658], ["O", "8f", 0.1467, 0.0307, 0.8427]], "relaxed_in": "revPBE", "starting_structure": "a calculated one from the Materials Project", "before_relaxation": {"space_group": "C2/c", "cell": {"a": 9.709, "b": 5.7, "c": 10, "beta": 110.85}, "sites": [["Bi", "8f", 0.137, 0.2177, 0.6236], ["Mn", "4c", 0.25, 0.25, 0], ["Mn", "4e", 0, 0.213, 0.25], ["O", "8f", 0.096, 0.1747, 0.079], ["O", "8f", 0.1464, 0.4334, 0.3716], ["O", "8f", 0.1494, 0.0433, 0.8344]]}}, "notes_on_the_results": {"notes": ["Relaxed BiMnO₃: space group C2/c, 20 atoms in the primitive cell, 12.87 Å³ per atom, 8.05 g/cm³", "Neighbours: Bi has 8 O at 2.26 to 3.07 Å [2 more O at 3.18 to 3.20 Å]. Mn1 has 6 O (2 at 1.99, 2 at 2.02 and 2 at 2.12 Å) [MnO₆ octahedron, angles 82 to 98°]. Mn2 has 6 O (2 at 2.00, 2 at 2.08 and 2 at 2.11 Å) [MnO₆ octahedron, angles 81 to 100°]. O1 has 2 Mn at 2.02 and 2.11 Å and 2 Bi at 2.29 and 2.52 Å. O2 has 2 Mn at 2.00 and 2.12 Å and 2 Bi at 2.26 and 2.97 Å. O3 has 2 Mn at 1.99 and 2.08 Å and 3 Bi (1 at 2.27, 1 at 2.77 and 1 at 3.00 Å). The shortest Bi–Mn distance is 3.22 Å, Bi–Bi 3.79 Å and Mn–Mn 3.96 Å.", "Formation energy: −1.272 eV per atom, from rhombohedral Bi (space group R-3m), α-Mn (space group I-43m, taken as ferrimagnetic, unlike the real metal) and O₂ molecules.", "Magnetism: ferromagnetic, with a net moment of 4.00 μB per formula unit (μ₀M = 0.724 T). The pairs that O bridges at over 140° are Mn–O–Mn at 3.96 to 4.06 Å (151 to 161°). The moments within atomic spheres, whose radii are about 0.4 of each atom's shortest bond and so grow with it, are Mn1 3.27, Mn2 3.38, O2 0.04 μB.", "This is the lowest state found from 16 collinear starts. On the structure relaxed from parallel spins, rougher runs with fewer k-points give the states these energies in meV per Mn, by the share of pairs that are opposed: parallel, 0; none of Mn1–Mn2 at 3.96 Å, half at 4.00 Å, none at 4.06 Å and half of Mn1–Mn1 at 5.63 Å, +20; none of Mn1–Mn2 at 3.96 Å, all at 4.00 Å, none at 4.06 Å and all of Mn1–Mn1 at 5.63 Å, +60; all of Mn1–Mn2 at 3.96 Å, all at 4.00 Å, all at 4.06 Å and none of Mn1–Mn1 at 5.63 Å, +243. With each relaxed and with the full k-points, the best other state of short period lies 28 meV per Mn higher. An order that turns over less often, as with two layers up and two down, or unevenly, as with one spin in four, lies closer to parallel spins, at +16.1 meV per Mn with the full k-points, but isn't counted as the best other state. That state (none of Mn1–Mn2 at 3.96 Å, all at 4.00 Å, none at 4.06 Å and all of Mn1–Mn1 at 5.63 Å) was relaxed from the starting structure, and keeps the unequal bonds that the first relaxation evened out. A crystal that is written with even bonds isn't searched for it. The list leaves out further states, from +64 up.", "Band gap (revPBE): none, as the valence and conduction bands overlap, by at least 0.40 eV. The density of states at the Fermi level, averaged over about 0.1 eV, is 0.13 per eV per atom. Its spin polarisation is 100%, in favour of the majority spin. It is a half-metal: the minority spin has a gap of 2.54 eV, with the Fermi level 1.84 eV above the gap's lower edge."]}, "run_times": {"this_calculation": ["revPBE single point, 8 runs (20 atoms, spin-polarised): from 16 s to 29 s (both of those: 75 k-points, light settings) on 4 vCPUs (Intel Xeon), summing to 2.6 min.", "revPBE single point, 20 runs (spin-polarised): from 5 s (20 atoms, 96 k-points, light settings) to 70 s (80 atoms, 96 k-points) on 16 vCPUs, summing to 6.9 min.", "revPBE relaxation, 5 runs (spin-polarised): from 29 s (20 atoms, 160 k-points, 9 steps) to 2.3 min (80 atoms, 40 k-points, 9 steps) on 16 vCPUs, summing to 5.8 min.", "revPBE single point with band energies, 4 runs (20 atoms, 384 k-points, spin-polarised): from 19 s (bands at 15 k-points) to 47 s (bands at 74 k-points) on 16 vCPUs, summing to 2.1 min.", "Together these used 4.1 vCPU-hours."]}}